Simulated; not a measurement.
{"formula": "Mg5Pt3", "space_group": "C2/m", "property": "Bader charges", "method": {"name": "r²SCAN, with Bader's analysis of the density", "program": "our DFT code", "known_error": "In our tests on over 100 crystals, our DFT code's and VASP's mean charges of an element differed by 0.01 e in the median, and by about 0.3 e at most, in perchlorates, where our DFT code's match a calculation with all the electrons."}, "notes": ["Sites are numbered by element in the order of the structure's list, and are given only where an element's atoms differ by 0.05 e or more.", "A Bader charge is not an oxidation state: in a salt it's usually smaller, and in an alloy it also counts how the atoms share the space.", "Our own script averages the atoms' charges, and gives any maximum of the density on a bond between two like atoms of a non-metal or metalloid to those atoms.", "Electrons between the atoms, as in an electride, count as an atom's unless the density has a maximum there.", "The values leave out spin–orbit coupling."], "values": {"mean_charges_e": {"Mg": 1.57, "Pt": -2.61}, "charges_of_unlike_sites_e": {"Pt1": -2.12, "Pt2": -2.91, "Pt3": -2.8}, "mean_basin_volumes_Å3": {"Mg": 6.1, "Pt": 36.6}}, "structure": {"cell": {"a": 5.427, "b": 14.43, "c": 7.479, "beta": 106.5}, "sites": [["Mg", "4i", 0.2456, 0, 0.4863], ["Mg", "8j", 0.1282, 0.3198, 0.7053], ["Mg", "8j", 0.1853, 0.1042, 0.8606], ["Pt", "4g", 0, 0.25, 0], ["Pt", "4h", 0, 0.1608, 0.5], ["Pt", "4i", 0.4015, 0, 0.1717]], "relaxed_in": "r²SCAN", "starting_structure": "a calculated one from the Alexandria database"}, "ground_state": {"method": "r²SCAN", "program": "our DFT code", "energy_above_hull_meV_per_atom": 42, "magnetic_order": "none"}, "run_times": {"this_property": ["Our DFT code, r²SCAN single point with Bader charges (16 atoms, 375 k-points): 24 s on 16 vCPUs (AMD EPYC)."]}}